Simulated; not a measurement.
{"formula": "Sr6Mg2N", "space_group": "Fm-3m", "property": "surface energy and work function", "of": {"face": "(1 1 1)", "termination": "Mg, with 3 Sr at 0.09 Å beneath it as cut"}, "method": {"name": "r²SCAN on a slab", "program": "dft", "known_error": "In our r²SCAN tests on four faces of Fe and Ni, work functions were 0.25 to 1.0 eV too low, and Fe's mean surface energy matched measurement; other magnets' are untested."}, "notes": ["The slab was started in the crystal's magnetic order, and no other was tried at the face.", "The surface stress is rough: in our test on one face of a metal, it went from 0.8 to 1.9 N/m with the mesh and the thickness.", "The cut breaks 11.3 Sr–Mg (3.91 Å) bonds per nm², for the two new faces together.", "The slab is bare and stoichiometric. A learned potential (PET-OMat) chose its cut and starting positions, from which r²SCAN relaxed it. A reconstruction may have been missed, and no other thickness was tried."], "caution": "The crystal's structure or ground state is in some doubt; see the notes after the results.", "structure": {"cell": {"a": 11.061}, "sites": [["Sr", "24e", 0.2351, 0, 0], ["Mg", "8c", 0.25, 0.25, 0.25], ["N", "4a", 0, 0, 0]], "relaxed_in": "r²SCAN", "starting_structure": "a guess, made by putting other elements into another crystal's structure, and relaxing or resizing it with learned potentials", "slab": {"atoms": 18, "thickness_A": 12.8, "surface_cell": {"a": 7.82, "b": 7.82, "gamma": 120.0}}}, "values": {"surface_energy_J_per_m2": 0.46, "work_function_eV": 3.21, "tensile_surface_stress_averaged_over_directions_N_per_m": 0.0, "outer_atoms_move_out_from_slab_middle_A": {"Mg": -0.28}}, "ground_state": {"method": "r²SCAN", "program": "dft", "energy_above_hull_meV_per_atom": 7, "magnetic_order": "ferromagnetic"}, "notes_on_the_results": {"notes": ["The remaining notes are on the crystal's structure and ground state.", "DFT often gives a metal weak moments that the real one lacks, so this one's may not be real."]}, "run_times": {"this_property": ["The learned potential PET-OMat, first guess at the structure, which DFT may not use (9 atoms): 8 s on 4 vCPUs (Intel Xeon).", "The learned potential PET-OMat, screening and relaxations of candidate slabs, 3 runs (at most 96 atoms): from 62 s (1 face) to 3.6 min (8 faces) on 16 vCPUs (AMD EPYC), summing to 5.8 min.", "r²SCAN relaxation in a fixed cell, 3 runs (spin-polarised, cell with vacuum): from 86 s (18 atoms, 25 k-points, 4 steps) to 5.7 min (27 atoms, 20 k-points, 6 steps) on 16 vCPUs (Intel Xeon), summing to 8.6 min.", "r²SCAN single point, 6 runs (spin-polarised): from 58 s (9 atoms, 588 k-points) to 2.2 min (27 atoms, 35 k-points, cell with vacuum) on 16 vCPUs (Intel Xeon), summing to 9.0 min.", "Together these used 6.2 vCPU-hours.", "These runs were for 3 cuts of its faces together."]}}